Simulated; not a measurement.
{"formula": "Rb2MnI6", "space_group": "Fm-3m", "property": "optical response and colour of a metal", "method": {"name": "r²SCAN+U+rVV10 (U = 1.7 eV on Mn)", "program": "dft", "known_error": "In our tests on 21 metals, its reflectance near 633 nm missed the measured one by 4 percentage points in the median, but by 19 to 28 in copper, TiN and AuAl₂, and in an earlier test by 38 in VN."}, "notes": ["The spectrum is that of independent particles, without local fields or spin–orbit coupling. The free electrons' damping isn't calculated, but taken as 0.1 eV. The transitions between bands are smeared by 0.1 eV, and their lifetimes, which would smooth peaks and dips, are left out.", "A reflectance is a flat surface's at normal incidence, and the colour is that of its mirror reflection in daylight. They and ε are means over polarisations. The film is free-standing and has that mean ε, and the sunlight is AM1.5G. The sphere is far smaller than the wavelength, and a value for a range is a mean over photon energy. The dip is the lowest clear local minimum from 390 to 750 nm, and its place is only rough.", "These are the figures of the magnetic order that is given, and can change much with that order. The plasma energy and colour can be far off if the moments are false.", "The lowest plasmon is taken as the first energy at which ε₁ rises through zero with an ε₂ under 2, or under 5 if that zero is sharp. The strongest peak of energy loss can lie far higher.", "The remaining notes are on the crystal's structure and ground state.", "r²SCAN+U+rVV10 can choose the wrong magnetic order, or give one to a crystal that really has none."], "caution": "The crystal's structure or ground state is in some doubt; see the notes after the results.", "structure": {"cell": {"a": 11.181}, "sites": [["Rb", "8c", 0.25, 0.25, 0.25], ["Mn", "4a", 0, 0, 0], ["I", "24e", 0.2468, 0, 0]], "relaxed_in": "r²SCAN+U+rVV10 (U = 1.7 eV on Mn)", "starting_structure": "a calculated one from the Alexandria database"}, "values": {"unscreened_plasma_energy_of_free_electrons_eV": 1.65, "lowest_plasmon_eV": 1.48, "interband_onset_eV": null, "width_of_clear_window_above_plasmon_eV": 0.0, "reflectance_percent": {"450 nm": 11, "550 nm": 8, "633 nm": 6, "650 nm": 5}, "permittivity_at_633_nm": {"ε1": 2.3, "ε2": 0.81}, "dip_in_reflectance": {"wavelength_nm": 700, "reflectance_percent": 3}, "interband_ε2": {"0.5 eV": 18, "0.75 eV": 13, "1 eV": 7.1, "1.25 eV": 2.1, "1.5 eV": 1.2, "2 eV": 0.83, "3 eV": 0.87, "5 eV": 0.74}, "colour_CIELAB": {"L*": 33, "a*": -4, "b*": -10, "C*": 11}, "sunlight_absorbed_by_an_opaque_piece_percent": 76, "daylight_through_a_10_nm_film_percent": 90, "absorption_of_a_small_sphere_in_water_um2_per_um3": {"400 to 700 nm": 5.5, "700 to 1350 nm": 21}, "mean_interband_ε2_from_800_to_2500_nm": 8.0}, "ground_state": {"method": "r²SCAN+U+rVV10", "program": "dft", "energy_above_hull_meV_per_atom": 81, "magnetic_order": "ferromagnetic", "kind_of_order_is_decided_in_this_method": false}, "notes_on_the_results": {"notes": ["The mean ε₁ first rises through zero at 0.37 eV, but with an ε₂ of 14 that is too damped to count as a plasmon. The lowest zero that is sharp, or has little loss, is the plasmon at 1.48 eV.", "Up to 8 eV, the mean ε₂ of the transitions between bands has local peaks of 19 at 0.6 eV, 1.5 at 2.8 eV, 3.0 at 3.5 eV and 7.8 at 7.3 eV. It is already over 1 at 0.3 eV, the lowest energy that is looked at, so no onset is given. But it falls under 1 higher up. Counting only energies below 5 eV, it stays there longest from 1.60 eV, and that stretch ends at 2.58 eV. It is over 1 at the plasmon, so no clear window, in which it would stay under 1, opens there.", "Between 0.5 and 5 eV, a small sphere of it in water absorbs with its most prominent peak at 1.24 eV, where its cross-section for each volume is 51 μm² per μm³ and ε is −2.7 + 2.3i. The sphere's plasmon needs ε₁ near −3.5 and a small ε₂.", "The remaining notes are on the crystal's structure and ground state.", "The magnetic order is undecided, since the orders that were compared may have ended in different structures or states.", "The crystal comes out as a metal with its U, which suits insulators: a U favours moments, and an order of charges or orbitals that would open a gap can be missed."]}, "run_times": {"this_property": ["r²SCAN+U+rVV10 single point with independent-particle optics (9 atoms, 8×8×8 k-mesh, 167 bands, k·p interpolation between the k-points, spin-polarised): 59 s on 16 vCPUs (Intel Xeon)."]}}